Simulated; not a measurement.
{"formula": "La3CS2", "space_group": "Fddd", "property": "surface energy and work function", "of": {"face": "(0 0 1)", "terminations": ["La2S2, with S at 1.97 Å beneath it as cut", "S, with C at 0.09 Å beneath it as cut"]}, "method": {"name": "r²SCAN on a slab", "program": "dft", "known_error": "In our r²SCAN tests, work functions were 0.2 eV too low on average and up to 0.7 (37 faces of 16 crystals), and five elements' mean surface energies within 21% of measurement; compounds' are untested."}, "notes": ["The surface stress is rough: in our test on one face of a metal, it went from 0.8 to 1.9 N/m with the mesh and the thickness.", "The cut breaks 12.6 La–La (3.90 to 4.00 Å), 12.6 La–S (2.96 to 3.03 Å) and 4.2 La–C (2.75 Å) bonds per nm², for the two new faces together.", "The slab's two sides differ, so its energy and stress are their means, and any pair of numbers is in the order of the terminations.", "The slab is bare and stoichiometric. A learned potential (PET-OMat) chose its cut and starting positions, from which r²SCAN relaxed it, with its middle held. A reconstruction may have been missed, and no other thickness was tried."], "structure": {"origin_choice": 2, "cell": {"a": 8.241, "b": 11.599, "c": 24.355}, "sites": [["La", "16e", 0.3473, 0.125, 0.125], ["La", "32h", 0.1124, 0.3619, 0.2139], ["C", "16g", 0.125, 0.125, 0.0408], ["S", "16g", 0.125, 0.125, 0.377], ["S", "16g", 0.125, 0.125, 0.5443]], "relaxed_in": "r²SCAN", "starting_structure": "a calculated one from the Alexandria database", "slab": {"atoms": 24, "thickness_A": 12.2, "surface_cell": {"a": 7.11, "b": 7.11, "gamma": 109.2}}}, "values": {"mean_surface_energy_J_per_m2": 1.03, "work_function_eV": [2.27, 2.12], "mean_tensile_surface_stress_averaged_over_directions_N_per_m": 1.2, "outer_atoms_move_out_from_slab_middle_A": [{"S": 0.03, "La": -0.2}, {"S": 0.1}]}, "ground_state": {"method": "r²SCAN", "program": "dft", "energy_above_hull_meV_per_atom": 8, "magnetic_order": "none"}, "notes_on_the_results": {"notes": ["Another cut of this face gives 1.1 J/m²."]}, "run_times": {"this_property": ["The learned potential PET-OMat, first guess at the structure, which DFT may not use (24 atoms): 7 s on 4 vCPUs (AMD EPYC).", "The learned potential PET-OMat, screening and relaxations of candidate slabs, 4 runs: from 61 s (at most 200 atoms, 1 face) to 2.5 min (at most 112 atoms, 13 faces) on 16 vCPUs, summing to 6.9 min.", "r²SCAN relaxation in a fixed cell, 4 runs (cell with vacuum): from 41 s (24 atoms, 36 k-points, 6 steps) to 2.2 min (48 atoms, 18 k-points, 6 steps) on 16 vCPUs, summing to 5.3 min.", "r²SCAN single point (48 atoms, 35 k-points, cell with vacuum): 5.2 min on 4 vCPUs (Intel Xeon Platinum 8488C).", "r²SCAN single point, 6 runs: from 30 s (24 atoms, 64 k-points, cell with vacuum) to 3.6 min (24 atoms, 420 k-points) on 16 vCPUs, summing to 12 min.", "Together these used 6.8 vCPU-hours.", "These runs were for 4 cuts of its faces together."]}}